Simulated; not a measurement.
{"formula": "WFe2Zn", "space_group": "Fm-3m", "property": "plasma frequency and Fermi velocity", "method": {"name": "r²SCAN", "program": "The DFT code and BoltzTraP2 26.3.1", "known_error": "In our tests on 28 metals, its plasma frequencies missed the measured ones by 13% in the median and were mostly too high, most of all in the magnets Fe and FeSn, at 1.7 and 2.6 times the measured."}, "notes": ["BoltzTraP2 interpolated the bands from 468 irreducible k-points. The sums over the Fermi surface are at 300 K, without spin–orbit coupling, averaged over magnetic domains. The plasma frequency is Drude's, unscreened. All electrons are taken to have one mean free path λ, which isn't calculated. Correlations that make electrons heavier are left out.", "These are the figures of the magnetic order that is given, and can change much with that order.", "The remaining notes are on the crystal's structure and ground state.", "r²SCAN puts the magnetic metals Cr, Fe and Co too low in energy beside many of their compounds, so one that has been made can seem unstable, most of all where that element is among its competing phases.", "r²SCAN can give a metal moments that are too large, or that the real one lacks, and can choose the wrong order."], "caution": "The crystal's structure or ground state is in some doubt; see the notes after the results.", "values": {"plasma_frequency_eV": 3.32, "rms_fermi_velocity_1e5_m_per_s": 4.35, "resistivity_times_mean_free_path_1e-16_ohm_m2": 20.2}, "structure": {"cell": {"a": 5.917}, "sites": [["W", "4a", 0, 0, 0], ["Fe", "8c", 0.25, 0.25, 0.25], ["Zn", "4b", 0.5, 0.5, 0.5]], "relaxed_in": "r²SCAN", "starting_structure": "a calculated one from the Alexandria database"}, "ground_state": {"method": "r²SCAN", "program": "dft", "energy_above_hull_meV_per_atom": 134, "magnetic_order": "antiferromagnetic"}, "notes_on_the_results": {"notes": ["On their own k-mesh, these sums have 0.29 states per eV and atom at the Fermi level.", "The remaining notes are on the crystal's structure and ground state.", "In its magnetic order, a distortion strains the crystal by up to 0.8%, which is averaged out in the structure that is given."]}, "run_times": {"this_property": ["r²SCAN single point with band energies, 5 runs (8 atoms, 864 k-points, spin-polarised): from 12 s (bands at 84 k-points) to 23 s (bands at 320 k-points) on 16 vCPUs (AMD EPYC), summing to 93 s.", "BoltzTraP2, band interpolation and Boltzmann transport, 3 runs (8 atoms): from 6 s (8 bands, 84 irreducible k-points) to 7 s (10 bands, 468 irreducible k-points) on 4 vCPUs (AMD EPYC), summing to 19 s.", "Together these used 26 vCPU-minutes."]}}